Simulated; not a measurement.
{"formula": "Ti3NiAl2N", "space_group": "Fd-3m", "property": "Raman spectrum", "method": {"name": "harmonic modes at Γ, from force constants by perturbation theory in r²SCAN", "program": "The DFT code, with our own scripts for the modes and their symmetries", "known_error": "In our tests on 8 metals, half of 23 measured Raman lines were met within 2.1%, but three were 13 to 15% off."}, "notes": ["The lines' areas aren't calculated.", "The k-points can move a metal's low modes far: in our tests a denser mesh raised one by half in one metal, and made a large imaginary one real in another."], "caution": "Some of these results are doubtful; see the notes after them.", "values": {"lines_allowed_by_symmetry": 9, "strongest_line_cm-1": null, "strongest_line_percent_of_area": null, "strongest_line_efficiency_1e-9_per_cm_per_sr": null, "total_efficiency_1e-9_per_cm_per_sr": null, "lines": [{"frequency_cm-1": 175, "symmetry": "Eg", "kinetic_energy_and_motion": "Ti 98%"}, {"frequency_cm-1": 224, "symmetry": "T2g", "kinetic_energy_and_motion": "Ti 86%"}, {"frequency_cm-1": 226, "symmetry": "T2g", "kinetic_energy_and_motion": "Ti 72%, Al 28%"}, {"frequency_cm-1": 281, "symmetry": "A1g", "kinetic_energy_and_motion": "Ti 100%"}, {"frequency_cm-1": 318, "symmetry": "T2g", "kinetic_energy_and_motion": "Ti 98%"}, {"frequency_cm-1": 347, "symmetry": "Eg", "kinetic_energy_and_motion": "Al 98%"}, {"frequency_cm-1": 364, "symmetry": "T2g", "kinetic_energy_and_motion": "Al 58%, Ti 42%"}, {"frequency_cm-1": 392, "symmetry": "T2g", "kinetic_energy_and_motion": "Al 97%"}, {"frequency_cm-1": 454, "symmetry": "A1g", "kinetic_energy_and_motion": "Al 100%"}], "optical_modes_by_where_symmetry_allows_them": {"Raman": "2A1g + 2Eg + 5T2g", "infrared": "8T1u", "neither Raman nor infrared": "4A2u + 4Eu + 3T1g + 5T2u"}}, "structure": {"origin_choice": 2, "cell": {"a": 11.318}, "sites": [["Ti", "48f", 0.4397, 0.125, 0.125], ["Ni", "16c", 0, 0, 0], ["Al", "32e", 0.2074, 0.2074, 0.2074], ["N", "16d", 0.5, 0.5, 0.5]], "relaxed_in": "r²SCAN", "starting_structure": "a measured one from the Crystallography Open Database"}, "ground_state": {"method": "r²SCAN", "program": "dft", "energy_above_hull_meV_per_atom": 0, "magnetic_order": "none"}, "notes_on_the_results": {"notes": ["In r²SCAN the crystal has no gap, so any laser would be in resonance.", "A separate calculation of its harmonic spectrum, by frozen waves, found no imaginary mode at its own wavevectors."]}, "run_times": {"this_property": ["r²SCAN DFPT Γ-point phonons with their ground state (28 atoms, 6×6×6 k-mesh): 61 min on 16 vCPUs (Intel Xeon)."]}}